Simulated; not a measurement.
{"material": "Au(111) on Ta₂B(101) (CuAl₂ structure)", "family": "metal films on borides", "design": {"metal": "Au(111)", "substrate": "Ta2B(101)"}, "interface": "Au(111) on Ta₂B(101) (CuAl₂ structure)", "metal_structure": "fcc", "model": "A clean film on a clean face, at 0 K. It is strained to a common cell with at least six of its atoms to a layer, and never to a smaller one or a multiple of that, even where the two lattices match, so it usually meets the face at many different sites. The work of adhesion is the work to part them, or twice the metal's surface energy if that is less. The contact angle follows from it by the Young–Dupré equation.", "method": "r²SCAN+rVV10 with PAW at 450 eV, in the DFT code. The learned potential PET-MAD searched for the face's reconstruction and the film's placing, and DFT relaxed the lowest that it found, with the ceramic's lower half held and the film's outer layers rigid. There is no dipole correction. Each material's crystal and surface energy, and an insulator's band edges, were calculated once beforehand, and aren't among this design's timed runs.", "check_against_measurements": {"summary": "The work of adhesion was compared with published wetting, mostly read at second hand (Samsonov 1973, Passerone 2006 and 2007, and others). Nearly all is of liquid drops, whose works were divided by 0.78, the median ratio of the liquids' measured tensions to the calculated surface energies. On 18 pairs, changes were 1.21 J/m² off, against 1.36 for predicting none. All 18 were calculated to wet fully, though 13 were measured at over 90°, perhaps on oxidised faces. Each value is then twice the metal's surface energy, whatever the substrate. With one disputed pair, Cu on TiB₂, the method is no better than predicting no change. The height is unchecked. Those pairs are all on TiB₂, ZrB₂ and HfB₂, so the other borides are unchecked, as are films of Sb, Bi and compounds.", "properties": {"work of adhesion": {"bar": "missed, with an error in a change of 1.21 J/m² where at most 0.45 was allowed, and 55% of signs right where 80% were needed", "least_change_taken_as_resolved": "1.3 J/m²"}}}, "caution": "Some of these results are doubtful; see the notes after them.", "work_of_adhesion_J_per_m2": 2.45, "work_to_part_J_per_m2": 3.58, "work_to_part_before_sides_relax_J_per_m2": 4.48, "work_to_part_by_PET_MAD_J_per_m2": 2.94, "given_back_as_sides_relax_J_per_m2": {"film": 0.7, "ceramic": 0.2}, "contact_angle_degrees": 0, "metal_surface_energy_J_per_m2": 1.22, "ceramic_surface_energy_mean_of_both_faces_J_per_m2": 3.65, "first_layer_above_highest_ceramic_atom_angstrom": 1.9, "first_layer_to_nearest_ceramic_atom": {"Au–Ta": {"least_angstrom": 2.65, "mean_angstrom": 2.75, "film_atoms": 12, "film_atoms_near_the_least": 12, "near_means_within_angstrom": 0.35}, "Au–B": {"least_angstrom": 2.22, "mean_angstrom": 3.1, "film_atoms": 12, "film_atoms_near_the_least": 3, "near_means_within_angstrom": 0.35}}, "in_the_top_angstrom_of_a_cell_of_the_bare_face": "2 Ta and 1 B", "area_angstrom2": 87.1, "film_principal_strains": [0.0014, -0.004], "angle_as_laid_between_film_shortest_in_plane_bond_and_face_shortest_repeat_degrees": 7.6, "k_mesh": [5, 2, 1], "crystals": ["Ta₂B is indexed in I4/mcm, with a = 5.775 Å, c = 4.853 Å, as DFT relaxed it. It started from the Crystallography Open Database's entry 1511330, which PET-MAD relaxed first."], "structure_relaxed_by_PET_MAD": {"cell_angstrom": [[3.511, 4.586, 0.0], [-11.979, 9.171, 0.0], [0.0, 0.0, 30.361]], "elements": ["Ta", "Ta", "Ta", "Ta", "B", "B", "B", "B", "Ta", "Ta", "Ta", "Ta", "Ta", "Ta", "Ta", "Ta", "B", "B", "B", "B", "Ta", "Ta", "Ta", "Ta", "Ta", "Ta", "Ta", "Ta", "B", "B", "B", "B", "Ta", "Ta", "Ta", "Ta", "Ta", "Ta", "Ta", "Ta", "B", "B", "B", "B", "Ta", "Ta", "Ta", "Ta", "Ta", "Ta", "Ta", "Ta", "B", "B", "B", "B", "Ta", "Ta", "Ta", "Ta", "Ta", "Ta", "Ta", "Ta", "B", "B", "B", "B", "Ta", "Ta", "Ta", "Ta", "Au", "Au", "Au", "Au", "Au", "Au", "Au", "Au", "Au", "Au", "Au", "Au", "Au", "Au", "Au", "Au", "Au", "Au", "Au", "Au", "Au", "Au", "Au", "Au", "Au", "Au", "Au", "Au", "Au", "Au", "Au", "Au", "Au", "Au", "Au", "Au", "Au", "Au", "Au", "Au", "Au", "Au", "Au", "Au", "Au", "Au", "Au", "Au"], "positions_angstrom": [[-3.251, 8.539, 5.5], [-8.001, 8.539, 5.5], [2.738, 3.954, 5.5], [-2.012, 3.954, 5.5], [-5.694, 8.023, 5.976], [-10.444, 8.023, 5.976], [0.295, 3.438, 5.976], [-4.455, 3.438, 5.976], [-4.429, 5.758, 6.018], [-5.669, 10.343, 6.018], [-10.419, 10.343, 6.018], [0.321, 5.758, 6.018], [-2.055, 6.34, 7.234], [-6.805, 6.34, 7.234], [-8.044, 10.926, 7.234], [-0.816, 1.755, 7.234], [-6.669, 8.757, 7.446], [-11.419, 8.757, 7.446], [-0.68, 4.171, 7.446], [-5.43, 4.171, 7.446], [-4.363, 8.269, 7.908], [-9.113, 8.269, 7.908], [1.626, 3.683, 7.908], [-3.124, 3.683, 7.908], [-4.492, 5.802, 9.08], [-5.731, 10.388, 9.08], [-10.481, 10.388, 9.08], [0.258, 5.802, 9.08], [-2.155, 5.293, 9.565], [-6.905, 5.293, 9.565], [-8.145, 9.879, 9.565], [-0.916, 0.708, 9.565], [-2.101, 7.669, 9.727], [-6.851, 7.669, 9.727], [-8.09, 12.255, 9.727], [-0.862, 3.084, 9.727], [-4.506, 8.218, 11.007], [-9.252, 8.222, 11.022], [1.484, 3.631, 11.003], [-3.271, 3.621, 11.015], [-3.18, 6.025, 11.107], [-4.417, 10.618, 11.105], [-9.161, 10.619, 11.104], [1.574, 6.026, 11.095], [-5.611, 5.557, 11.637], [-6.85, 10.161, 11.652], [0.378, 0.974, 11.637], [-0.869, 5.556, 11.643], [-2.275, 7.666, 12.804], [-7.015, 7.686, 12.808], [-8.243, 12.278, 12.826], [-1.057, 3.083, 12.795], [-4.691, 7.207, 13.325], [-5.912, 11.817, 13.396], [1.292, 2.615, 13.3], [0.042, 7.167, 13.398], [-3.322, 5.012, 13.441], [-4.615, 9.633, 13.44], [-9.298, 9.655, 13.45], [1.379, 5.036, 13.432], [-5.756, 5.608, 14.703], [-6.946, 10.248, 14.933], [0.26, 1.055, 14.771], [-0.976, 5.554, 14.95], [-5.696, 7.948, 14.708], [-6.928, 12.559, 14.736], [0.279, 3.362, 14.64], [-0.994, 7.888, 14.715], [-3.376, 7.319, 15.302], [-8.02, 7.462, 15.359], [-9.44, 12.155, 15.309], [-2.069, 2.69, 15.364], [-0.032, 6.497, 17.558], [2.124, 8.63, 17.674], [-0.253, 9.26, 16.38], [-4.417, 9.497, 16.492], [0.726, 11.41, 17.862], [-2.125, 11.355, 17.27], [-5.388, 11.693, 17.896], [-8.151, 11.885, 17.724], [-3.507, 13.817, 17.631], [-6.035, 14.122, 16.389], [2.376, 5.129, 17.134], [4.423, 7.08, 17.516], [1.232, 5.067, 19.883], [2.976, 7.331, 20.041], [0.162, 7.849, 20.018], [-2.701, 8.27, 20.11], [1.94, 10.115, 20.114], [-0.968, 10.487, 19.942], [-3.804, 10.824, 19.998], [-6.803, 11.124, 20.18], [-2.067, 13.111, 19.963], [-5.066, 13.472, 20.064], [-7.925, 13.834, 19.887], [-6.194, 16.122, 20.059], [2.557, 4.076, 22.494], [4.312, 6.368, 22.494], [1.438, 6.751, 22.494], [-1.436, 7.133, 22.494], [3.194, 9.043, 22.494], [0.32, 9.426, 22.494], [-2.555, 9.808, 22.494], [-5.429, 10.19, 22.494], [-0.799, 12.1, 22.494], [-3.673, 12.483, 22.494], [-6.548, 12.865, 22.494], [-4.792, 15.158, 22.494], [-0.105, 6.114, 24.861], [1.65, 8.406, 24.861], [-1.224, 8.789, 24.861], [-4.098, 9.171, 24.861], [0.532, 11.081, 24.861], [-2.342, 11.464, 24.861], [-5.216, 11.846, 24.861], [-8.091, 12.228, 24.861], [-3.461, 14.138, 24.861], [-6.335, 14.521, 24.861], [2.769, 5.732, 24.861], [4.525, 8.024, 24.861]]}, "structure_relaxed_by_DFT": {"cell_angstrom": [[3.511, 4.586, 0.0], [-11.979, 9.171, 0.0], [0.0, 0.0, 30.361]], "elements": ["Ta", "Ta", "Ta", "Ta", "B", "B", "B", "B", "Ta", "Ta", "Ta", "Ta", "Ta", "Ta", "Ta", "Ta", "B", "B", "B", "B", "Ta", "Ta", "Ta", "Ta", "Ta", "Ta", "Ta", "Ta", "B", "B", "B", "B", "Ta", "Ta", "Ta", "Ta", "Ta", "Ta", "Ta", "Ta", "B", "B", "B", "B", "Ta", "Ta", "Ta", "Ta", "Ta", "Ta", "Ta", "Ta", "B", "B", "B", "B", "Ta", "Ta", "Ta", "Ta", "Ta", "Ta", "Ta", "Ta", "B", "B", "B", "B", "Ta", "Ta", "Ta", "Ta", "Au", "Au", "Au", "Au", "Au", "Au", "Au", "Au", "Au", "Au", "Au", "Au", "Au", "Au", "Au", "Au", "Au", "Au", "Au", "Au", "Au", "Au", "Au", "Au", "Au", "Au", "Au", "Au", "Au", "Au", "Au", "Au", "Au", "Au", "Au", "Au", "Au", "Au", "Au", "Au", "Au", "Au", "Au", "Au", "Au", "Au", "Au", "Au"], "positions_angstrom": [[-3.251, 8.539, 5.5], [-8.001, 8.539, 5.5], [2.738, 3.954, 5.5], [-2.012, 3.954, 5.5], [-5.694, 8.023, 5.976], [-10.444, 8.023, 5.976], [0.295, 3.438, 5.976], [-4.455, 3.438, 5.976], [-4.429, 5.758, 6.018], [-5.669, 10.343, 6.018], [-10.419, 10.343, 6.018], [0.321, 5.758, 6.018], [-2.055, 6.34, 7.234], [-6.805, 6.34, 7.234], [-8.044, 10.926, 7.234], [-0.816, 1.755, 7.234], [-6.669, 8.757, 7.446], [-11.419, 8.757, 7.446], [-0.68, 4.171, 7.446], [-5.43, 4.171, 7.446], [-4.363, 8.269, 7.908], [-9.113, 8.269, 7.908], [1.626, 3.683, 7.908], [-3.124, 3.683, 7.908], [-4.492, 5.802, 9.08], [-5.731, 10.388, 9.08], [-10.481, 10.388, 9.08], [0.258, 5.802, 9.08], [-2.155, 5.293, 9.565], [-6.905, 5.293, 9.565], [-8.145, 9.879, 9.565], [-0.916, 0.708, 9.565], [-2.101, 7.669, 9.727], [-6.851, 7.669, 9.727], [-8.09, 12.255, 9.727], [-0.862, 3.084, 9.727], [-4.501, 8.228, 10.984], [-9.255, 8.232, 11.004], [1.488, 3.636, 10.977], [-3.27, 3.636, 10.997], [-3.209, 6.046, 11.131], [-4.441, 10.641, 11.121], [-9.195, 10.643, 11.131], [1.547, 6.042, 11.107], [-5.628, 5.554, 11.616], [-6.871, 10.152, 11.632], [0.352, 0.959, 11.612], [-0.894, 5.549, 11.626], [-2.247, 7.663, 12.785], [-6.986, 7.689, 12.79], [-8.217, 12.268, 12.825], [-1.027, 3.073, 12.772], [-4.67, 7.182, 13.276], [-5.896, 11.79, 13.351], [1.298, 2.58, 13.236], [0.051, 7.144, 13.346], [-3.303, 4.986, 13.421], [-4.593, 9.612, 13.398], [-9.287, 9.624, 13.428], [1.388, 4.998, 13.396], [-5.743, 5.575, 14.643], [-6.952, 10.24, 14.874], [0.268, 1.031, 14.714], [-0.931, 5.521, 14.914], [-5.659, 7.928, 14.687], [-6.903, 12.546, 14.721], [0.285, 3.333, 14.615], [-0.986, 7.86, 14.699], [-3.352, 7.235, 15.268], [-7.992, 7.396, 15.318], [-9.472, 12.062, 15.275], [-2.056, 2.631, 15.305], [-0.02, 6.56, 17.517], [2.204, 8.666, 17.533], [-0.284, 9.18, 16.345], [-4.502, 9.401, 16.366], [0.724, 11.284, 17.804], [-2.161, 11.236, 17.26], [-5.314, 11.577, 17.832], [-8.064, 11.91, 17.588], [-3.524, 13.796, 17.552], [-6.068, 14.002, 16.355], [2.274, 5.009, 17.073], [4.39, 6.9, 17.448], [1.268, 5.104, 19.769], [2.996, 7.38, 19.916], [0.17, 7.877, 19.92], [-2.682, 8.266, 19.964], [1.976, 10.111, 20.003], [-0.967, 10.507, 19.864], [-3.776, 10.834, 19.94], [-6.83, 11.143, 20.054], [-2.045, 13.138, 19.846], [-5.081, 13.47, 19.917], [-7.908, 13.882, 19.7], [-6.168, 16.166, 19.911], [2.56, 4.09, 22.292], [4.315, 6.383, 22.292], [1.441, 6.765, 22.292], [-1.433, 7.147, 22.292], [3.196, 9.058, 22.292], [0.322, 9.44, 22.292], [-2.552, 9.822, 22.292], [-5.426, 10.204, 22.292], [-0.797, 12.115, 22.292], [-3.671, 12.497, 22.292], [-6.545, 12.879, 22.292], [-4.79, 15.172, 22.292], [-0.102, 6.128, 24.66], [1.653, 8.421, 24.66], [-1.221, 8.803, 24.66], [-4.095, 9.185, 24.66], [0.534, 11.096, 24.66], [-2.34, 11.478, 24.66], [-5.214, 11.86, 24.66], [-8.088, 12.242, 24.66], [-3.459, 14.153, 24.66], [-6.333, 14.535, 24.66], [2.772, 5.746, 24.66], [4.527, 8.039, 24.66]]}, "work_of_adhesion_is_capped": "The calculated work to part is larger than the metal's own work of cohesion, so the work of adhesion is the latter. The work to part is the interface's, and a margin of under about 0.1 J/m² doesn't settle which would break first.", "notes_on_the_results": {"warnings": ["The first layer's atoms have moved sideways against one another by 0.6 Å in rms, so that layer has turned or rearranged under the rest of the film, and the results are for that structure. In PET-MAD this placing takes 2.94 J/m² to part, against a median of 2.93 for all 16.", "The first layer has been pulled out of shape. For 1 of its 12 Au, the nearest atom of the film's other layers is 3.82 Å away, against 2.90 Å as it was laid. Parting the film just behind that layer wasn't calculated.", "In every placing that PET-MAD tried, some atom left its layer, so this interface is not abrupt."]}, "run_times": ["search of a film's placings with PET-MAD (120 atoms): 136 s on 16 vCPUs (AMD EPYC).", "r²SCAN+rVV10 relaxation of a slab, 5 runs (48 to 120 atoms): 61 to 1,156 s each on 16 vCPUs (AMD EPYC, Intel Xeon)."]}